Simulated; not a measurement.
{"what": "The least recoil energy that knocks F off a surface, as in sputtering and in the ion step of plasma atomic layer etching", "surface": "bare Al(100), then modified (added F: 12 in the cell, or 9.4 per nm²)", "kick": "It's given to the F atom, along the outward normal.", "series": "Other records change the material, its ending, the modifier, its coverage, the kicked atoms or the angle.", "method": "Born–Oppenheimer molecular dynamics in plane-wave PAW DFT, with r²SCAN in VASP, a cutoff of 400 eV and no dipole correction. It has a shifted 2×2 mesh, Gaussian smearing of 0.2 eV, whose free energy it follows, and the PAW files Al and F.", "search": "The kicked atoms are given one common velocity, and the rest start still, at 0 K. Velocity Verlet moves them on VASP's forces, with no thermostat and a time step that keeps each move under about 0.1 Å. As bonds stretch, the electrons are solved again from spin-polarised starts, and a lower state is taken. A trial near the threshold then goes back to about where that state became the lower. The energy that it still gains is added to the outward motion of the kicked atoms and their ligands. A trial ends once the leading atom has turned back, or has come clear, with whatever it carries, by 2.5 Å more than the covalent radii's sum and at least 4 Å, or by 0.8 Å less once it's over the whole slab and pulled by under 0.2 eV/Å. One that does neither in 1.6 ps or 700 steps, or that nears the slab's next image, counts as not leaving. One that is clear counts as leaving if it has energy to spare. That is its kinetic energy along the normal, less the binding that remains and the numerical drift of the total energy, of which a hot molecule, or one with atoms that weren't kicked, is charged only its rise's share. The binding comes from the slab and the fragment calculated apart, each neutral and as it stands. Kicks are tried until one that takes it off and one that doesn't lie within 6%. That assumes that a stronger kick never does less, which can fail where the atom runs into others or can take them with it. Where that seemed likely, a weaker kick was tried too.", "limits": "This is one site and one direction, and counts only the first flight. What leaves is taken to be neutral, and the electrons stay in their lowest state that was found. Their total spin is free to change, which a real flight may be too quick for, and would then cost more. There are no vibrations, which would spread the threshold, and no spin–orbit coupling, which would lower it for a heavy open-shell atom. It isn't the ion energy at which sputtering begins, since an ion passes on only part of its energy, and that has to be turned outwards.", "check_against_measurements": "Three thresholds in r²SCAN were checked against electron-beam damage. A threshold's largest part is the energy to free an atom, which was checked by 24 elements' cohesive energies, without zero-point or spin–orbit terms. In r²SCAN those are a mean of 0.36 eV (6%) off, and the differences between elements 0.51 eV (25%), of which 94% have the right sign. The three thresholds meet the marks that were set beforehand, but those differences miss theirs, of 20%, so a comparison between elemental solids is rough. Its bonds to other elements weren't checked.", "slab": "Al₈₀F₁₂, over 127 Å². The slab was cut from the bulk crystal, with 5 atomic layers. The lowest 2 are held at the bulk's places. The modified layer is the lowest, in r²SCAN+rVV10 in our DFT code, of those that learned potentials proposed after 17,268 trial structures. A plasma leaves a layer that is less ordered, and often thicker. Its lattice is r²SCAN+rVV10's, from our DFT code. Its free atoms were relaxed in r²SCAN in VASP, to a largest force of 0.04 eV/Å.", "threshold_in_r²SCAN": {"eV": 8.33, "between_eV": [7.978, 8.417], "found": "where the spare energy vanishes, by interpolation", "the_F_leaves_just_above_it_as": "F", "ratio_to_the_frozen_removal_energy": 1.16}, "the_kicked_atoms": {"about": "In r²SCAN, before the kick. Bonds are judged by distance, up to 1.25 times the covalent radii's sum, but none is counted between a compound's cations, and only one for an H on a non-metal. Bader's charges scatter by about 0.1 e between like atoms.", "kicked_mass_Da": 19.0, "depth_of_the_F_under_the_highest_atom_Å": 0.0, "bonds_to_the_rest_Å": {"F–Al": [1.64]}, "Bader_charges_e": {"the_kicked_F": -0.83, "mean_of_the_atoms_that_hold_it": {"Al": 2.54}}}, "frozen_removal_energy": {"about": "The energy to take the kicked atoms far away with every atom frozen, theirs and the slab's, as single points on the r²SCAN structure. The slab and the free atoms are each neutral, and each the lowest that a few starting spins led to. The other methods start from r²SCAN's electronic states, and only rVV10 has long-range dispersion. Nothing relaxes, so it's more than a desorption energy.", "eV": {"r²SCAN": 7.16, "r²SCAN+rVV10": 7.18, "PBEsol": 7.35, "RPBE": 6.85}, "the_methods": "agree that it costs energy", "spread_eV": 0.5, "spread_%_of_r²SCAN's": 7.0, "moments_in_r²SCAN_μB": {"free F": 1, "the slab that is left": 0.84}, "note": "The slab that is left has 0.8 μB in PBEsol and 0.9 μB in RPBE."}, "trials_in_r²SCAN": [{"kick_eV": 7.978, "outcome": "F comes clear, but would fall back", "after_fs": 88, "steps_calculated": 53, "highest_rise_Å": 3.33, "kinetic_energy_along_the_normal_eV": 0.3, "binding_that_remains_eV": 0.81, "spare_eV": -0.59, "gained_by_changes_of_spin_state_eV": 0.03, "drift_of_the_total_energy_%_of_the_kick": 1.1}, {"kick_eV": 8.417, "outcome": "F leaves", "after_fs": 57, "steps_calculated": 44, "highest_rise_Å": 2.95, "kinetic_energy_along_the_normal_eV": 1.06, "binding_that_remains_eV": 0.79, "spare_eV": 0.15, "gained_by_changes_of_spin_state_eV": 0.04, "drift_of_the_total_energy_%_of_the_kick": 1.4}, {"kick_eV": 10.33, "outcome": "F leaves", "after_fs": 40, "steps_calculated": 33, "highest_rise_Å": 2.92, "kinetic_energy_along_the_normal_eV": 3.3, "binding_that_remains_eV": 0.77, "spare_eV": 2.47, "gained_by_changes_of_spin_state_eV": 0.03, "drift_of_the_total_energy_%_of_the_kick": 0.6}], "the_slowest_flight_that_left": {"about": "In r²SCAN, after the kick of 8.417 eV. The rise, the kinetic energy and the pull are along the normal, for the centre of mass of the kicked atoms with any ligands that hung on them, less any that have broken away. Their moment is that within the PAW spheres, which hold only part of it.", "columns": ["fs", "rise_Å", "kinetic_energy_eV", "the_cell's_potential_energy_eV", "pull_back_eV_per_Å", "moment_μB"], "rows": [[6.05, 0.54, 6.67, 1.7, 4.47, 0.0], [13.16, 1.06, 4.44, 3.65, 3.78, 0.0], [20.34, 1.5, 2.98, 4.91, 2.96, 0.0], [31.04, 2.02, 1.83, 6.02, 1.56, 0.39], [44.13, 2.53, 1.26, 6.52, 0.65, 0.46]], "hardest_pull_eV_per_Å": 4.47, "at_a_rise_of_Å": 0.62, "as_F_comes_clear": {"angle_from_the_normal_deg": 20, "kinetic_energy_of_its_sideways_motion_eV": 0.14, "kinetic_energy_of_the_slab_eV": 0.67, "largest_move_of_an_atom_of_the_slab_Å": 0.52}}, "least_energy_of_a_particle_that_could_give_the_kick": {"about": "By the kinematics of one elastic head-on collision, from the r²SCAN threshold. They hold only for one direct hit from behind the atom, as by an electron that has crossed a thin foil, and aren't thresholds for a plasma's ions.", "an_ion_eV": {"He": 14.5, "Ne": 8.34, "Ar": 9.53, "Kr": 13.8, "Xe": 18.9}, "an_electron_keV": 67.6}, "tests_of_the_method": {"The frozen removal energy in r²SCAN on a Γ-centred 3×3 mesh": {"eV": 7.15, "difference_eV": -0.01, "difference_%": -0.2}, "The whole search in PBEsol, on the slab relaxed in it at the same lattice": {"eV": 8.38, "difference_eV": 0.05, "difference_%": 0.6, "between_eV": [8.091, 8.536]}, "The whole search in RPBE, on the slab relaxed in it at the same lattice": {"eV": 7.85, "difference_eV": -0.48, "difference_%": -5.8, "between_eV": [7.539, 7.954]}}, "structure": {"about": "In Å, with atoms counted from 0.", "cell": [[11.281, 0.0, 0.0], [0.0, 11.281, 0.0], [0.0, 0.0, 26.3]], "symbols": ["Al", "Al", "Al", "Al", "Al", "Al", "Al", "Al", "Al", "Al", "Al", "Al", "Al", "Al", "Al", "Al", "Al", "Al", "Al", "Al", "Al", "Al", "Al", "Al", "Al", "Al", "Al", "Al", "Al", "Al", "Al", "Al", "Al", "Al", "Al", "Al", "Al", "Al", "Al", "Al", "Al", "Al", "Al", "Al", "Al", "Al", "Al", "Al", "Al", "Al", "Al", "Al", "Al", "Al", "Al", "Al", "Al", "Al", "Al", "Al", "Al", "Al", "Al", "Al", "Al", "Al", "Al", "Al", "Al", "Al", "Al", "Al", "Al", "Al", "Al", "Al", "Al", "Al", "Al", "Al", "F", "F", "F", "F", "F", "F", "F", "F", "F", "F", "F", "F"], "positions": [[1.41, 1.41, 2.0], [1.41, 4.23, 2.0], [1.41, 7.051, 2.0], [1.41, 9.871, 2.0], [4.23, 1.41, 2.0], [4.23, 4.23, 2.0], [4.23, 7.051, 2.0], [4.23, 9.871, 2.0], [7.051, 1.41, 2.0], [7.051, 4.23, 2.0], [7.051, 7.051, 2.0], [7.051, 9.871, 2.0], [9.871, 1.41, 2.0], [9.871, 4.23, 2.0], [9.871, 7.051, 2.0], [9.871, 9.871, 2.0], [2.82, 2.82, 3.994], [2.82, 5.64, 3.994], [2.82, 8.461, 3.994], [2.82, 0.0, 3.994], [5.64, 2.82, 3.994], [5.64, 5.64, 3.994], [5.64, 8.461, 3.994], [5.64, 0.0, 3.994], [8.461, 2.82, 3.994], [8.461, 5.64, 3.994], [8.461, 8.461, 3.994], [8.461, 0.0, 3.994], [0.0, 2.82, 3.994], [0.0, 5.64, 3.994], [0.0, 8.461, 3.994], [0.0, 0.0, 3.994], [4.237, 4.23, 6.114], [4.245, 7.048, 6.108], [7.041, 4.225, 6.071], [7.054, 7.053, 6.083], [9.849, 4.228, 6.11], [9.849, 7.051, 6.126], [1.418, 4.219, 6.04], [1.389, 7.034, 6.071], [5.658, 5.626, 8.166], [5.655, 8.488, 8.142], [8.439, 11.287, 8.195], [8.432, 14.102, 8.18], [0.02, 5.624, 8.102], [0.012, 8.455, 8.096], [2.787, 5.633, 8.097], [2.77, 8.449, 8.065], [7.049, 7.204, 10.211], [7.569, 9.775, 12.652], [9.963, 7.018, 10.049], [9.949, 9.894, 10.129], [1.398, 7.054, 10.177], [1.375, 9.867, 10.162], [4.128, 7.093, 10.072], [4.083, 9.827, 10.022], [4.24, 9.869, 6.095], [4.227, 12.69, 6.12], [7.051, 9.878, 6.065], [7.042, 12.691, 6.09], [9.861, 9.876, 6.108], [9.848, 12.696, 6.115], [1.411, 9.879, 6.031], [1.392, 12.705, 6.053], [5.649, 11.272, 8.175], [5.634, 14.093, 8.199], [8.432, 16.891, 8.178], [8.453, 19.784, 8.175], [0.038, 11.286, 8.064], [0.053, 14.121, 8.087], [2.755, 11.274, 8.05], [2.784, 14.12, 8.116], [6.226, 12.303, 12.947], [7.029, 15.64, 12.332], [10.001, 12.703, 10.029], [9.857, 15.485, 10.211], [1.447, 12.692, 10.148], [1.416, 15.519, 10.194], [4.151, 12.615, 10.091], [4.216, 15.587, 10.159], [9.089, 9.855, 11.74], [7.041, 17.268, 11.532], [8.658, 15.425, 11.631], [6.99, 16.108, 13.904], [5.417, 15.434, 11.57], [5.529, 12.473, 14.419], [5.03, 12.683, 11.685], [7.05, 8.483, 11.52], [7.855, 11.565, 13.005], [5.938, 10.522, 12.469], [7.02, 13.844, 12.562], [7.78, 9.046, 14.103]], "held_atoms": [0, 1, 2, 3, 4, 5, 6, 7, 8, 9, 10, 11, 12, 13, 14, 15, 16, 17, 18, 19, 20, 21, 22, 23, 24, 25, 26, 27, 28, 29, 30, 31], "kicked_atoms": [85], "direction_of_the_kick": [0, 0, 1], "moves_of_over_0.2_Å_by_the_end_of_the_trial_at_8.417_eV": {"Al 72": [-0.07, 0.01, 0.52], "F 85": [0.51, -0.12, 2.95], "F 86": [-0.07, -0.04, 0.36], "F 88": [-0.05, 0.02, 0.2], "F 89": [-0.07, -0.02, 0.33], "F 90": [-0.12, 0.04, 0.33]}}, "run_times": ["r²SCAN relaxation in VASP (92 atoms): 2,799 s on 32 vCPUs (AMD EPYC).", "single point in VASP (r²SCAN), 8 runs (91 to 92 atoms): 348 to 3,759 s each on 32 vCPUs (AMD EPYC).", "single points of a free atom or molecule in VASP, in several spin states (r²SCAN) (1 atoms): 45 s on 16 vCPUs (AMD EPYC).", "a leg of a r²SCAN trajectory in VASP, 10 runs (92 atoms): 2,557 to 9,467 s each on 32 vCPUs (AMD EPYC, Intel Xeon).", "PBEsol relaxation in VASP (92 atoms): 758 s on 32 vCPUs (AMD EPYC).", "a leg of a PBEsol trajectory in VASP, 2 runs (92 atoms): 2,248 to 6,273 s each on 32 vCPUs (AMD EPYC, Intel Xeon).", "single point in VASP (PBEsol), 2 runs (91 atoms): 985 to 1,087 s each on 32 vCPUs (AMD EPYC, Intel Xeon).", "single points of a free atom or molecule in VASP, in several spin states (PBEsol) (1 atoms): 35 s on 16 vCPUs (AMD EPYC).", "RPBE relaxation in VASP (92 atoms): 2,263 s on 32 vCPUs (AMD EPYC).", "a leg of a RPBE trajectory in VASP, 3 runs (92 atoms): 3,015 to 4,694 s each on 32 vCPUs (AMD EPYC).", "single point in VASP (RPBE), 3 runs (91 atoms): 708 to 836 s each on 32 vCPUs (AMD EPYC).", "single points of a free atom or molecule in VASP, in several spin states (RPBE) (1 atoms): 14 s on 16 vCPUs (AMD EPYC).", "single points in VASP (r²SCAN, r²SCAN+rVV10, PBEsol, RPBE), 2 runs (91 to 92 atoms): 404 to 1,195 s each on 32 vCPUs (AMD EPYC, Intel Xeon).", "single points of a free atom or molecule in VASP, in several spin states (r²SCAN, r²SCAN+rVV10, PBEsol, RPBE) (1 atoms): 59 s on 16 vCPUs (AMD EPYC).", "r²SCAN single point in VASP, with Bader's charges by critic2 (92 atoms): 237 s on 32 vCPUs (AMD EPYC)."]}